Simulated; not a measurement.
{"material": "amorphous B₀.₉Al₀.₁O₁.₅ on Si", "family": "amorphous insulators on silicon, germanium and other cubic channels", "design": {"channel": "Si", "host": "B", "guest": "Al", "share": 0.1, "nitrogen": 0}, "what": "one periodic stack of amorphous B₀.₉Al₀.₁O₁.₅ and Si(001), with two interfaces", "formula": "Al6B52O103Si88", "method": "A stack is periodic, with two abrupt interfaces on Si(001), and has no native oxide, interlayer, hydrogen or fixed charge. The insulator has just enough extra anions to take the electrons of the faces' cut bonds. The insulator was melted and quenched between the faces by the learned potential PET-MAD, with every mass set to 25 u, under restraints that keep the channel whole, its back bonds free of anions, the anions apart and the film unpolarised. Then r²SCAN relaxed it for up to about eight steps at one k-point, with the channel's inner planes held, and lined up the two sides by the potentials at their atoms. The insulator's edges are medians over 6 cells of the glass alone, which PET-MAD quenched and r²SCAN relaxed. They are from PBE0 with 1/ε∞ of exact exchange, in one snapshot of PET-MAD's zero-point and 300 K vibrations. The channel's edges are HSE06's at r²SCAN's lattice, with the valence edge raised as spin–orbit coupling raises r²SCAN's. The code is our DFT code, but for the channel's lattice and spin–orbit shift and the glass's ε∞, which are VASP's.", "check_against_measurements": {"summary": "This method failed its check, against internal photoemission from one group on 12 channels and photoemission from seven groups on silicon. Between channels, a change in the insulator's conduction edge over the channel's valence edge was 0.68 eV off (root mean square), where 0.5 was allowed and predicting no change gives 0.70. A change of insulator was 0.69 eV off for electrons, against 0.64, and 0.87 for holes, against 0.92. Without silica, both were about twice as far off as predicting no change. Against internal photoemission, the conduction edges of insulators other than silica lay 0.5 eV too low on silicon, on average, and 0.5 eV too high on germanium. Barriers for holes were 0.7 eV too high on average, and Al₂O₃'s and HfO₂'s on silicon 0.9 to 2.3 eV too high. Nine of the alloy channels weren't compared, SiGe among them. The channel's gap, which the barrier for electrons subtracts, is unchecked, as are the density, the permittivity and the bonds.", "properties": {}}, "caveats": ["The potential feels no long-range field, and it sets where the ions near the interface end up, and so the interface's dipole. Melting eight pairs again in r²SCAN moved their mean barriers by up to 0.7 eV, and the standard errors leave that out.", "A stack has a gap if r²SCAN gives it over 0.3 eV at its one k-point. The others are averaged in, and the mean is unsound if they are the majority.", "By our own rule, a cell is partly crystallised if its cations' strongest Bragg peak is over half a perfect crystal's. Glassy ones have 0.15 to 0.4 of it, and some lie between.", "The hybrid's gaps of these glasses can miss those of real films by about 2 eV either way. Silica's is 9.9 eV against a measured 8.9 (Afanas'ev and Stesmans, 2000)."], "this_stack": {"electron_barrier_ev": 1.298, "hole_barrier_ev": 7.616, "r2scan_gap_at_one_k_point_ev": 0.458}, "mean_of_all_stacks": {"electron_barrier_ev": 2.492, "hole_barrier_ev": 6.423, "percent_with_a_gap": 90.0}, "partly_crystallised": false, "strongest_bragg_peak_of_the_cations": 0.162, "mean_atom_of_the_channel_faces": {"bonds_to_insulator_anions": 2.0, "bonds_to_insulator_cations": 0.0, "bonds_along_the_face": 0.0, "share_with_under_four_bonds": 0.0}, "largest_force_left_ev_angstrom": 0.286, "quench_ps": 13.8, "structure_from_learned_potential": {"lattice_angstrom": [[10.88, 0.0, 0.0], [0.0, 10.88, 0.0], [0.0, 0.0, 35.348]], "sites_fractional": [["Si", 0.9846, 0.9857, 0.3813], ["Si", 0.267, 0.2658, 0.3819], ["Si", 0.0138, 0.5161, 0.3836], ["Si", 0.2115, 0.7286, 0.3863], ["Si", 0.5214, 0.0172, 0.3896], ["Si", 0.7257, 0.2239, 0.3832], ["Si", 0.473, 0.4689, 0.387], ["Si", 0.7806, 0.7795, 0.3855], ["Si", 0.1247, 0.3767, 0.3453], ["Si", 0.3795, 0.1195, 0.3476], ["Si", 0.1214, 0.8704, 0.3444], ["Si", 0.3694, 0.6237, 0.3509], ["Si", 0.6177, 0.3705, 0.3469], ["Si", 0.8703, 0.1234, 0.3446], ["Si", 0.6257, 0.8763, 0.3488], ["Si", 0.8729, 0.6271, 0.3465], ["Si", 0.9986, 0.2502, 0.3079], ["Si", 0.251, 0.9984, 0.3086], ["Si", 0.9967, 0.7477, 0.3065], ["Si", 0.2518, 0.5026, 0.3081], ["Si", 0.4976, 0.2466, 0.3075], ["Si", 0.7463, 0.9966, 0.3073], ["Si", 0.4979, 0.7482, 0.3109], ["Si", 0.7465, 0.4983, 0.3093], ["Si", 0.125, 0.125, 0.2693], ["Si", 0.375, 0.375, 0.2693], ["Si", 0.125, 0.625, 0.2693], ["Si", 0.375, 0.875, 0.2693], ["Si", 0.625, 0.125, 0.2693], ["Si", 0.875, 0.375, 0.2693], ["Si", 0.625, 0.625, 0.2693], ["Si", 0.875, 0.875, 0.2693], ["Si", 0.0, 0.0, 0.2308], ["Si", 0.25, 0.25, 0.2308], ["Si", 0.0, 0.5, 0.2308], ["Si", 0.25, 0.75, 0.2308], ["Si", 0.5, 0.0, 0.2308], ["Si", 0.75, 0.25, 0.2308], ["Si", 0.5, 0.5, 0.2308], ["Si", 0.75, 0.75, 0.2308], ["Si", 0.125, 0.375, 0.1924], ["Si", 0.375, 0.125, 0.1924], ["Si", 0.125, 0.875, 0.1924], ["Si", 0.375, 0.625, 0.1924], ["Si", 0.625, 0.375, 0.1924], ["Si", 0.875, 0.125, 0.1924], ["Si", 0.625, 0.875, 0.1924], ["Si", 0.875, 0.625, 0.1924], ["Si", 0.0, 0.25, 0.1539], ["Si", 0.25, 0.0, 0.1539], ["Si", 0.0, 0.75, 0.1539], ["Si", 0.25, 0.5, 0.1539], ["Si", 0.5, 0.25, 0.1539], ["Si", 0.75, 0.0, 0.1539], ["Si", 0.5, 0.75, 0.1539], ["Si", 0.75, 0.5, 0.1539], ["Si", 0.125, 0.125, 0.1154], ["Si", 0.375, 0.375, 0.1154], ["Si", 0.125, 0.625, 0.1154], ["Si", 0.375, 0.875, 0.1154], ["Si", 0.625, 0.125, 0.1154], ["Si", 0.875, 0.375, 0.1154], ["Si", 0.625, 0.625, 0.1154], ["Si", 0.875, 0.875, 0.1154], ["Si", 0.9963, 0.002, 0.0789], ["Si", 0.2538, 0.2467, 0.0774], ["Si", 0.0013, 0.5009, 0.0766], ["Si", 0.2478, 0.7513, 0.0762], ["Si", 0.4984, 0.9998, 0.075], ["Si", 0.7482, 0.2491, 0.0769], ["Si", 0.4981, 0.4994, 0.0775], ["Si", 0.75, 0.7503, 0.0766], ["Si", 0.1272, 0.3712, 0.0405], ["Si", 0.3738, 0.1255, 0.0358], ["Si", 0.1182, 0.8801, 0.0405], ["Si", 0.3697, 0.6205, 0.0388], ["Si", 0.6195, 0.3704, 0.0393], ["Si", 0.8671, 0.1168, 0.0397], ["Si", 0.6213, 0.8708, 0.037], ["Si", 0.8787, 0.627, 0.0379], ["Si", 0.0131, 0.2269, 0.0059], ["Si", 0.2163, 0.0235, 0.0013], ["Si", 0.9769, 0.7813, 0.0005], ["Si", 0.2679, 0.4744, 0.0008], ["Si", 0.4796, 0.2716, 0.9971], ["Si", 0.7609, 0.9788, 0.9982], ["Si", 0.5187, 0.7154, 0.0017], ["Si", 0.7314, 0.5132, 0.0045], ["O", 0.1989, 0.2032, 0.418], ["O", 0.1428, 0.349, 0.7694], ["O", 0.1746, 0.1403, 0.8266], ["B", 0.2218, 0.1555, 0.862], ["B", 0.6728, 0.6143, 0.8918], ["O", 0.9303, 0.3064, 0.7784], ["O", 0.773, 0.6402, 0.7649], ["O", 0.13, 0.0107, 0.7114], ["B", 0.333, 0.3225, 0.5824], ["O", 0.5825, 0.687, 0.7959], ["B", 0.7922, 0.0593, 0.8433], ["B", 0.1761, 0.4009, 0.6748], ["O", 0.8791, 0.5899, 0.4847], ["O", 0.1875, 0.0197, 0.5875], ["B", 0.507, 0.8053, 0.805], ["O", 0.8473, 0.3759, 0.4752], ["B", 0.3428, 0.9175, 0.7678], ["B", 0.3484, 0.5625, 0.679], ["O", 0.8194, 0.4251, 0.8241], ["Al", 0.6361, 0.1422, 0.93], ["O", 0.6462, 0.3673, 0.5513], ["O", 0.4233, 0.8256, 0.778], ["O", 0.1788, 0.1653, 0.5367], ["B", 0.1497, 0.094, 0.506], ["O", 0.2856, 0.4573, 0.6845], ["O", 0.6536, 0.6049, 0.8534], ["O", 0.3436, 0.9549, 0.9017], ["O", 0.2999, 0.6687, 0.664], ["B", 0.912, 0.6926, 0.5092], ["B", 0.034, 0.3737, 0.7861], ["O", 0.9696, 0.6514, 0.7358], ["O", 0.0161, 0.688, 0.529], ["O", 0.8849, 0.8837, 0.3956], ["O", 0.5236, 0.4792, 0.8151], ["O", 0.6068, 0.7442, 0.7331], ["B", 0.5096, 0.5102, 0.7218], ["B", 0.1828, 0.0565, 0.7986], ["B", 0.8981, 0.6534, 0.8866], ["O", 0.5354, 0.8659, 0.8353], ["B", 0.6512, 0.9972, 0.6751], ["O", 0.2878, 0.9859, 0.795], ["O", 0.5853, 0.9033, 0.69], ["B", 0.5571, 0.3233, 0.5758], ["B", 0.0736, 0.9712, 0.7441], ["O", 0.0538, 0.7499, 0.9627], ["B", 0.8248, 0.329, 0.7987], ["O", 0.8356, 0.4655, 0.5368], ["O", 0.5423, 0.5035, 0.4261], ["O", 0.278, 0.213, 0.5942], ["O", 0.467, 0.7423, 0.9593], ["O", 0.5335, 0.0622, 0.8944], ["O", 0.867, 0.1563, 0.8529], ["O", 0.8956, 0.7948, 0.6344], ["O", 0.1625, 0.9683, 0.5079], ["B", 0.1163, 0.1319, 0.4365], ["O", 0.3261, 0.9304, 0.7297], ["B", 0.5986, 0.1483, 0.7201], ["O", 0.2897, 0.2389, 0.7351], ["O", 0.3742, 0.3761, 0.989], ["O", 0.041, 0.0501, 0.4193], ["O", 0.1615, 0.8462, 0.912], ["O", 0.6301, 0.6174, 0.994], ["B", 0.0748, 0.2865, 0.8995], ["O", 0.1443, 0.3791, 0.9158], ["O", 0.5337, 0.2253, 0.9577], ["B", 0.9655, 0.879, 0.6153], ["O", 0.1398, 0.1837, 0.8898], ["B", 0.8657, 0.3723, 0.4369], ["B", 0.8387, 0.0552, 0.6305], ["B", 0.1636, 0.9058, 0.579], ["O", 0.7026, 0.0374, 0.9612], ["O", 0.26, 0.9575, 0.9627], ["B", 0.5439, 0.726, 0.9285], ["B", 0.4056, 0.2547, 0.748], ["O", 0.6115, 0.6113, 0.4804], ["O", 0.0812, 0.0381, 0.7765], ["O", 0.4377, 0.3223, 0.5621], ["Al", 0.1081, 0.6948, 0.5666], ["O", 0.1226, 0.3305, 0.7023], ["B", 0.1127, 0.4653, 0.9416], ["B", 0.7161, 0.1397, 0.7823], ["O", 0.2465, 0.8105, 0.4221], ["O", 0.8022, 0.4004, 0.5987], ["O", 0.3459, 0.1453, 0.8697], ["B", 0.0443, 0.748, 0.7295], ["B", 0.8529, 0.4714, 0.4995], ["B", 0.064, 0.7779, 0.9251], ["O", 0.8079, 0.1669, 0.6309], ["B", 0.4048, 0.0575, 0.8899], ["O", 0.8005, 0.286, 0.4179], ["O", 0.0311, 0.4664, 0.8123], ["O", 0.6264, 0.4715, 0.7272], ["O", 0.6336, 0.1135, 0.6833], ["B", 0.2298, 0.7548, 0.6812], ["O", 0.938, 0.999, 0.6139], ["B", 0.1763, 0.4738, 0.6093], ["B", 0.2526, 0.9188, 0.9261], ["O", 0.9489, 0.4486, 0.4198], ["B", 0.4658, 0.4319, 0.7833], ["O", 0.4703, 0.564, 0.6891], ["O", 0.758, 0.9584, 0.6518], ["Al", 0.3829, 0.8322, 0.4469], ["B", 0.6423, 0.7975, 0.7008], ["B", 0.2173, 0.1343, 0.5721], ["B", 0.9238, 0.4938, 0.8311], ["B", 0.906, 0.4102, 0.9607], ["O", 0.495, 0.2128, 0.724], ["Al", 0.6091, 0.9233, 0.8755], ["O", 0.7559, 0.9758, 0.8688], ["O", 0.2416, 0.8766, 0.6708], ["O", 0.9834, 0.7355, 0.8991], ["O", 0.7386, 0.7275, 0.4255], ["O", 0.202, 0.5236, 0.9622], ["B", 0.7603, 0.4076, 0.5632], ["B", 0.7977, 0.8309, 0.6549], ["B", 0.2342, 0.9458, 0.7035], ["O", 0.7506, 0.2226, 0.9068], ["B", 0.8533, 0.2221, 0.886], ["O", 0.4626, 0.9576, 0.4269], ["B", 0.6599, 0.686, 0.7627], ["O", 0.9915, 0.494, 0.949], ["B", 0.5353, 0.6062, 0.4499], ["O", 0.6692, 0.1013, 0.7482], ["O", 0.8684, 0.8774, 0.9881], ["O", 0.2205, 0.8231, 0.5537], ["B", 0.8564, 0.6013, 0.7367], ["O", 0.7883, 0.4486, 0.9666], ["O", 0.1143, 0.1287, 0.9891], ["O", 0.1124, 0.6199, 0.3987], ["O", 0.4347, 0.5065, 0.7531], ["O", 0.2777, 0.4317, 0.5904], ["O", 0.9513, 0.2996, 0.8956], ["O", 0.1276, 0.5816, 0.5977], ["O", 0.0127, 0.8607, 0.7444], ["O", 0.7507, 0.0488, 0.8062], ["O", 0.7212, 0.3642, 0.6766], ["O", 0.8267, 0.7808, 0.5056], ["O", 0.5807, 0.2849, 0.6113], ["Al", 0.7256, 0.3087, 0.6311], ["O", 0.4374, 0.3108, 0.7819], ["O", 0.4585, 0.6965, 0.4399], ["O", 0.3405, 0.8438, 0.4955], ["B", 0.726, 0.4464, 0.7036], ["O", 0.574, 0.6093, 0.9159], ["O", 0.1264, 0.4135, 0.64], ["B", 0.2482, 0.8806, 0.5155], ["O", 0.7422, 0.7568, 0.68], ["O", 0.8329, 0.509, 0.7126], ["B", 0.1831, 0.3067, 0.7357], ["O", 0.7875, 0.6399, 0.9049], ["O", 0.5944, 0.8221, 0.9114], ["O", 0.1512, 0.7235, 0.7102], ["O", 0.9422, 0.294, 0.971], ["Al", 0.7426, 0.6919, 0.4724], ["O", 0.9276, 0.5899, 0.8549], ["O", 0.3674, 0.3656, 0.3977], ["O", 0.1085, 0.1505, 0.4748], ["O", 0.6263, 0.123, 0.3999], ["O", 0.0689, 0.8349, 0.5964], ["B", 0.5862, 0.5817, 0.8233], ["O", 0.722, 0.2621, 0.7913]]}, "structure_after_r2scan": {"lattice_angstrom": [[10.88, 0.0, 0.0], [0.0, 10.88, 0.0], [0.0, 0.0, 35.348]], "sites_fractional": [["Si", 0.9841, 0.9886, 0.3809], ["Si", 0.2686, 0.2664, 0.3798], ["Si", 0.0174, 0.52, 0.3817], ["Si", 0.2153, 0.7294, 0.3849], ["Si", 0.5278, 0.0249, 0.3868], ["Si", 0.7295, 0.2325, 0.3836], ["Si", 0.4727, 0.4679, 0.3856], ["Si", 0.7853, 0.7797, 0.3835], ["Si", 0.1257, 0.3776, 0.3447], ["Si", 0.3823, 0.1223, 0.3463], ["Si", 0.124, 0.8745, 0.3449], ["Si", 0.372, 0.6246, 0.3504], ["Si", 0.6207, 0.3742, 0.3466], ["Si", 0.8724, 0.1288, 0.3452], ["Si", 0.629, 0.8781, 0.3485], ["Si", 0.8762, 0.6289, 0.3451], ["Si", 0.9999, 0.2515, 0.3074], ["Si", 0.2525, 0.0001, 0.3081], ["Si", 0.0003, 0.7512, 0.3062], ["Si", 0.2533, 0.5037, 0.3076], ["Si", 0.5007, 0.2495, 0.3069], ["Si", 0.7494, 0.9997, 0.3073], ["Si", 0.4999, 0.7497, 0.3103], ["Si", 0.7486, 0.5001, 0.3084], ["Si", 0.125, 0.125, 0.2693], ["Si", 0.375, 0.375, 0.2693], ["Si", 0.125, 0.625, 0.2693], ["Si", 0.375, 0.875, 0.2693], ["Si", 0.625, 0.125, 0.2693], ["Si", 0.875, 0.375, 0.2693], ["Si", 0.625, 0.625, 0.2693], ["Si", 0.875, 0.875, 0.2693], ["Si", 0.0, 0.0, 0.2308], ["Si", 0.25, 0.25, 0.2308], ["Si", 0.0, 0.5, 0.2308], ["Si", 0.25, 0.75, 0.2308], ["Si", 0.5, 0.0, 0.2308], ["Si", 0.75, 0.25, 0.2308], ["Si", 0.5, 0.5, 0.2308], ["Si", 0.75, 0.75, 0.2308], ["Si", 0.125, 0.375, 0.1924], ["Si", 0.375, 0.125, 0.1924], ["Si", 0.125, 0.875, 0.1924], ["Si", 0.375, 0.625, 0.1924], ["Si", 0.625, 0.375, 0.1924], ["Si", 0.875, 0.125, 0.1924], ["Si", 0.625, 0.875, 0.1924], ["Si", 0.875, 0.625, 0.1924], ["Si", 0.0, 0.25, 0.1539], ["Si", 0.25, 0.0, 0.1539], ["Si", 0.0, 0.75, 0.1539], ["Si", 0.25, 0.5, 0.1539], ["Si", 0.5, 0.25, 0.1539], ["Si", 0.75, 0.0, 0.1539], ["Si", 0.5, 0.75, 0.1539], ["Si", 0.75, 0.5, 0.1539], ["Si", 0.125, 0.125, 0.1154], ["Si", 0.375, 0.375, 0.1154], ["Si", 0.125, 0.625, 0.1154], ["Si", 0.375, 0.875, 0.1154], ["Si", 0.625, 0.125, 0.1154], ["Si", 0.875, 0.375, 0.1154], ["Si", 0.625, 0.625, 0.1154], ["Si", 0.875, 0.875, 0.1154], ["Si", 0.9974, 0.0012, 0.0787], ["Si", 0.2523, 0.2475, 0.0773], ["Si", 0.0017, 0.5, 0.0766], ["Si", 0.2489, 0.7508, 0.0763], ["Si", 0.4994, 0.9989, 0.0752], ["Si", 0.7494, 0.2485, 0.0771], ["Si", 0.497, 0.5011, 0.0777], ["Si", 0.7504, 0.7505, 0.0765], ["Si", 0.1259, 0.3708, 0.0392], ["Si", 0.374, 0.1252, 0.0363], ["Si", 0.12, 0.8787, 0.0401], ["Si", 0.3706, 0.6227, 0.0375], ["Si", 0.62, 0.3718, 0.0406], ["Si", 0.8696, 0.1179, 0.0393], ["Si", 0.6235, 0.8722, 0.0362], ["Si", 0.8803, 0.6271, 0.0379], ["Si", 0.0167, 0.2223, 0.0044], ["Si", 0.219, 0.0224, 0.0018], ["Si", 0.9774, 0.7809, 0.0009], ["Si", 0.2692, 0.4739, 0.0008], ["Si", 0.4795, 0.2741, 0.9997], ["Si", 0.7668, 0.9792, 0.9982], ["Si", 0.5248, 0.7146, 0.0011], ["Si", 0.7332, 0.5116, 0.0058], ["O", 0.201, 0.2004, 0.4159], ["O", 0.1384, 0.3186, 0.762], ["O", 0.2681, 0.1593, 0.8347], ["B", 0.2379, 0.1763, 0.8723], ["B", 0.695, 0.6154, 0.8915], ["O", 0.9283, 0.2872, 0.7754], ["O", 0.8186, 0.6762, 0.7712], ["O", 0.1547, 0.0337, 0.7267], ["B", 0.3769, 0.3684, 0.5822], ["O", 0.6156, 0.7131, 0.7958], ["B", 0.7737, 0.0798, 0.8395], ["B", 0.2071, 0.4585, 0.6714], ["O", 0.8874, 0.6093, 0.4881], ["O", 0.2335, 0.0634, 0.5801], ["B", 0.5319, 0.8286, 0.8043], ["O", 0.8603, 0.3945, 0.476], ["B", 0.3965, 0.9562, 0.7629], ["B", 0.3789, 0.6132, 0.6765], ["O", 0.8259, 0.4279, 0.8171], ["Al", 0.6419, 0.1508, 0.9338], ["O", 0.6985, 0.4054, 0.5557], ["O", 0.4667, 0.8569, 0.7729], ["O", 0.1985, 0.2109, 0.5312], ["B", 0.1772, 0.1359, 0.5002], ["O", 0.3217, 0.5044, 0.6811], ["O", 0.6735, 0.6146, 0.8526], ["O", 0.3551, 0.946, 0.9024], ["O", 0.3212, 0.7184, 0.6639], ["B", 0.9042, 0.7204, 0.5108], ["B", 0.0358, 0.3494, 0.7817], ["O", 0.0225, 0.6601, 0.7465], ["O", 0.0033, 0.7375, 0.533], ["O", 0.8859, 0.8857, 0.3954], ["O", 0.5402, 0.5076, 0.8102], ["O", 0.6658, 0.7922, 0.7375], ["B", 0.5413, 0.5717, 0.7189], ["B", 0.2553, 0.0819, 0.8059], ["B", 0.9242, 0.6338, 0.8851], ["O", 0.536, 0.874, 0.8378], ["B", 0.7092, 0.0386, 0.678], ["O", 0.3614, 0.0412, 0.7885], ["O", 0.6477, 0.9386, 0.6901], ["B", 0.6105, 0.3611, 0.5802], ["B", 0.1204, 0.9811, 0.7609], ["O", 0.0515, 0.7443, 0.9623], ["B", 0.8242, 0.3262, 0.7942], ["O", 0.8978, 0.4699, 0.5383], ["O", 0.5397, 0.4983, 0.4259], ["O", 0.3095, 0.2613, 0.5869], ["O", 0.4815, 0.744, 0.9571], ["O", 0.5335, 0.0678, 0.8993], ["O", 0.8417, 0.1836, 0.8469], ["O", 0.9755, 0.8514, 0.6457], ["O", 0.2366, 0.0248, 0.4983], ["B", 0.1123, 0.1393, 0.4345], ["O", 0.3627, 0.9601, 0.7252], ["B", 0.6028, 0.1843, 0.7151], ["O", 0.3089, 0.278, 0.7238], ["O", 0.3752, 0.3762, 0.9883], ["O", 0.0358, 0.0544, 0.42], ["O", 0.1787, 0.8306, 0.9138], ["O", 0.6342, 0.6149, 0.9923], ["B", 0.0614, 0.3057, 0.8944], ["O", 0.1351, 0.393, 0.9107], ["O", 0.5377, 0.2286, 0.9604], ["B", 0.0355, 0.9338, 0.6229], ["O", 0.119, 0.2049, 0.8797], ["B", 0.8681, 0.3834, 0.4368], ["B", 0.9097, 0.1092, 0.6404], ["B", 0.1978, 0.9515, 0.5729], ["O", 0.7149, 0.0395, 0.9599], ["O", 0.2695, 0.957, 0.9629], ["B", 0.564, 0.726, 0.9283], ["B", 0.4225, 0.3033, 0.7365], ["O", 0.618, 0.6063, 0.479], ["O", 0.1429, 0.037, 0.7943], ["O", 0.4906, 0.3648, 0.5677], ["Al", 0.125, 0.7422, 0.561], ["O", 0.1448, 0.3929, 0.6984], ["B", 0.1124, 0.4673, 0.9413], ["B", 0.6915, 0.1543, 0.7785], ["O", 0.2554, 0.8057, 0.4218], ["O", 0.8544, 0.4399, 0.6027], ["O", 0.3291, 0.1605, 0.8983], ["B", 0.093, 0.7607, 0.7411], ["B", 0.8817, 0.4858, 0.5004], ["B", 0.0796, 0.7623, 0.9258], ["O", 0.8718, 0.2187, 0.6414], ["B", 0.4056, 0.0609, 0.9012], ["O", 0.7962, 0.2971, 0.4204], ["O", 0.0421, 0.44, 0.8084], ["O", 0.6612, 0.5445, 0.7262], ["O", 0.6719, 0.1527, 0.6829], ["B", 0.2465, 0.7911, 0.6847], ["O", 0.0098, 0.0552, 0.624], ["B", 0.2183, 0.5273, 0.6052], ["B", 0.2644, 0.909, 0.9278], ["O", 0.9513, 0.455, 0.4186], ["B", 0.4846, 0.4744, 0.7769], ["O", 0.5016, 0.6212, 0.6857], ["O", 0.8294, 0.0095, 0.6608], ["Al", 0.3979, 0.8342, 0.4417], ["B", 0.7108, 0.8442, 0.7066], ["B", 0.2495, 0.1818, 0.5648], ["B", 0.9375, 0.4792, 0.8276], ["B", 0.9084, 0.4039, 0.9623], ["O", 0.5169, 0.2711, 0.7122], ["Al", 0.6094, 0.9331, 0.8789], ["O", 0.7482, 0.9937, 0.8648], ["O", 0.2303, 0.914, 0.675], ["O", 0.0169, 0.7067, 0.8968], ["O", 0.7487, 0.7197, 0.4233], ["O", 0.2075, 0.5191, 0.9604], ["B", 0.817, 0.4368, 0.5664], ["B", 0.8774, 0.8858, 0.6659], ["B", 0.2501, 0.9772, 0.7086], ["O", 0.7434, 0.2317, 0.9055], ["B", 0.839, 0.2411, 0.8827], ["O", 0.4681, 0.9653, 0.4242], ["B", 0.705, 0.7198, 0.7664], ["O", 0.9936, 0.4906, 0.9522], ["B", 0.5438, 0.6043, 0.4475], ["O", 0.6259, 0.1176, 0.7471], ["O", 0.8714, 0.8766, 0.9864], ["O", 0.2305, 0.8684, 0.545], ["B", 0.9035, 0.6241, 0.7464], ["O", 0.7908, 0.4394, 0.9688], ["O", 0.117, 0.124, 0.9868], ["O", 0.1154, 0.6221, 0.398], ["O", 0.4618, 0.5588, 0.7485], ["O", 0.3256, 0.4781, 0.5923], ["O", 0.9372, 0.3194, 0.8905], ["O", 0.1728, 0.6284, 0.5885], ["O", 0.0675, 0.8666, 0.7604], ["O", 0.7283, 0.0647, 0.8023], ["O", 0.7545, 0.4152, 0.6801], ["O", 0.8107, 0.7963, 0.5041], ["O", 0.6375, 0.3156, 0.6148], ["Al", 0.7774, 0.3518, 0.6358], ["O", 0.448, 0.3572, 0.7708], ["O", 0.4811, 0.7034, 0.4359], ["O", 0.3646, 0.8471, 0.4914], ["B", 0.763, 0.4937, 0.7079], ["O", 0.5967, 0.61, 0.9152], ["O", 0.1595, 0.4798, 0.6369], ["B", 0.2849, 0.916, 0.5076], ["O", 0.8241, 0.8123, 0.6915], ["O", 0.8747, 0.5312, 0.7227], ["B", 0.1954, 0.3323, 0.7286], ["O", 0.8129, 0.6274, 0.9032], ["O", 0.6201, 0.8201, 0.9109], ["O", 0.1912, 0.7462, 0.7168], ["O", 0.9472, 0.285, 0.9678], ["Al", 0.7428, 0.6955, 0.4702], ["O", 0.9483, 0.5703, 0.8523], ["O", 0.3665, 0.3663, 0.397], ["O", 0.1007, 0.1706, 0.4729], ["O", 0.6303, 0.1303, 0.3993], ["O", 0.1132, 0.8851, 0.596], ["B", 0.6093, 0.6031, 0.8219], ["O", 0.7142, 0.2765, 0.7834]]}, "definitions": "The barrier for holes is the channel's valence edge less the insulator's, and that for electrons is the insulator's conduction edge less the channel's. By our own rule, the glass's valence edge passes over one filled level for every 20 anions, which in oxides usually puts it 0.2 to 0.7 eV under the highest, and with nitrogen can put it further. Its conduction edge passes over up to as many empty levels that are spread over fewer than ten atoms.", "run_times": ["r²SCAN and HSE06 on the channel's crystal in our DFT code (8 atoms): 26 s on 16 vCPUs (Intel Xeon).", "melt, quench and vibrations of the glass with PET-MAD, 6 runs (130 atoms): 1,109 to 1,446 s each on 4 vCPUs (Intel Xeon).", "r²SCAN relaxation of the glass in our DFT code, 6 runs (130 atoms): 233 to 2,054 s each on 16 vCPUs (AMD EPYC, Intel Xeon).", "levels of the glass in our DFT code, once with HSE06 and twice with dielectric-dependent PBE0, 6 runs (130 atoms): 219 to 491 s each on 16 vCPUs (AMD EPYC, Intel Xeon).", "melt and quench of the insulator on the channel with PET-MAD, 10 runs (249 atoms): 876 to 1,193 s each on 16 vCPUs (AMD EPYC, Intel Xeon).", "r²SCAN relaxation of the stack in our DFT code, 10 runs (249 atoms): 139 to 665 s each on 16 vCPUs (AMD EPYC, Intel Xeon)."]}